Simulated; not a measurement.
{"formula": "Mg3VRh4", "space_group": "P4/mmm", "property": "relaxed structure and formation energy", "method": {"name": "r²SCAN", "program": "dft", "known_error": "On magnetic metals in our tests, it missed measured formation enthalpies by 0.08 eV per atom and volumes by 2% on average. Its competing phases and elements may have used one too. Put on one zero, their energies agreed within 0.13 meV per atom in nine of ten, but about one magnetic run in fifty ended in another state."}, "notes": ["A learned potential took the relaxation's first steps, and DFT finished it. No distortion of lower symmetry was looked for, except any that an order of spins or orbitals brings, so the crystal may be unstable against one.", "The hull is built from a list of measured and predicted phases of these elements, in the same method. Most of those were relaxed by a learned potential and then loosely by DFT, which in a few left the potential's cell as it was.", "In our tests the cohesive energies of 22 transition metals missed by 0.4 eV per atom on average, and a compound carries its elements' errors in proportion.", "The states at the Fermi level are averaged over about 0.1 eV.", "A label such as Mg1 counts that element's sites, in the structure's order.", "The formation energy is relative to hcp Mg, bcc V and fcc Rh.", "r²SCAN can give a metal moments that are too large, or that the real one lacks, and can choose the wrong order."], "caution": "Some of these results are doubtful; see the notes after them.", "structure": {"cell": {"a": 3.052, "c": 12.381}, "sites": [["Mg", "1a", 0, 0, 0], ["Mg", "2g", 0, 0, 0.2477], ["V", "1b", 0, 0, 0.5], ["Rh", "2h", 0.5, 0.5, 0.126], ["Rh", "2h", 0.5, 0.5, 0.3854]], "relaxed_in": "r²SCAN", "before_relaxation": {"source": "a calculated one from the Alexandria database", "space_group": "P4/mmm", "cell": {"a": 3.091, "c": 12.401}, "sites": [["Mg", "1a", 0, 0, 0], ["Mg", "2g", 0, 0, 0.2473], ["V", "1b", 0, 0, 0.5], ["Rh", "2h", 0.5, 0.5, 0.1267], ["Rh", "2h", 0.5, 0.5, 0.3854]]}}, "values": {"formation_energy_eV_per_atom": -0.504, "energy_above_hull_meV_per_atom": 40, "cohesive_energy_eV_per_atom": 4.45, "band_gap_eV": 0.0, "states_at_fermi_level_per_eV_per_atom": 0.52, "unenhanced_sommerfeld_coefficient_mJ_per_K2_per_mol_of_atoms": 1.23, "density_g_per_cm3": 7.71, "volume_Å3_per_atom": 14.41, "magnetic_order": "antiferromagnetic", "kind_of_order_is_decided_in_this_method": false, "net_moment_μB_per_formula_unit": 0.0, "dimensions_of_bonding": 3, "is_polar": false, "nearest_neighbours_Å": {"V–Rh": 2.58, "Mg–Rh": 2.63}, "neighbours": {"Mg1": "8 Rh at 2.66 Å and 6 Mg (4 at 3.05 and 2 at 3.07 Å)", "Mg2": "8 Rh (4 at 2.63 and 4 at 2.75 Å), 5 Mg (4 at 3.05 and 1 at 3.07 Å) and 1 V at 3.12 Å", "V": "8 Rh at 2.58 Å, 4 V at 3.05 Å and 2 Mg at 3.12 Å", "Rh1": "8 Mg (4 at 2.63 and 4 at 2.66 Å) and 6 Rh (4 at 3.05, 1 at 3.12 and 1 at 3.21 Å)", "Rh2": "4 V at 2.58 Å, 4 Mg at 2.75 Å and 5 Rh (1 at 2.84 and 4 at 3.05 Å)"}, "lowest_mixture_of_other_formulas": [{"formula": "Mg5VRh6", "space_group": "Cmmm", "share_of_atoms": 0.5, "formation_energy_eV_per_atom": -0.534, "structure_is_from": "Alexandria"}, {"formula": "Mg2VRh3", "space_group": "Cmmm", "share_of_atoms": 0.5, "formation_energy_eV_per_atom": -0.553, "structure_is_by_analogy": true}], "energy_above_that_mixture_meV_per_atom": 40}, "notes_on_the_results": {"notes": ["Another structure of this formula, one built by analogy with a form of ThMg₃Rh₄, in space group R-3m, lies 36 meV per atom below the crystal. That structure has a formation energy of −0.539 eV per atom and 14.3 Å³ per atom, and is listed with 8 atoms in its primitive cell. On its own mesh of k-points, that structure's gap is zero in r²SCAN.", "The relaxed crystal is itself among the listed phases, one from Alexandria.", "The magnetic order is undecided, since the lowest states are too close to rank with confidence."]}, "run_times": {"relaxation_and_ground_state": ["The learned potential PET-OMat, first guess at the structure, which DFT may not use (8 atoms): 8 s on 4 vCPUs (Intel Xeon).", "r²SCAN single point, 8 runs: from 7 s (8 atoms, 256 k-points, light settings) to 39 s (8 atoms, 784 k-points, spin-polarised) on 4 vCPUs (AMD EPYC), summing to 2.5 min.", "r²SCAN single point, 3 runs (spin-polarised): from 16 s (16 atoms, 392 k-points) to 27 s (32 atoms, 128 k-points, light settings) on 16 vCPUs (AMD EPYC), summing to 69 s.", "r²SCAN relaxation, 3 runs (spin-polarised): from 15 s (8 atoms, 768 k-points, 4 steps) to 24 s (16 atoms, 392 k-points, 4 steps) on 16 vCPUs (AMD EPYC), summing to 56 s.", "r²SCAN relaxation (8 atoms, 324 k-points, 5 steps): 18 s on 4 vCPUs (AMD EPYC).", "r²SCAN single point, 4 runs (16 atoms, 128 k-points, spin-polarised, light settings): 34 s to 3.0 min each on 4 vCPUs (AMD EPYC), summing to 5.9 min.", "r²SCAN single point, 2 runs (spin-polarised): 19 s (16 atoms, 392 k-points) and 7.2 min (32 atoms, 64 k-points, light settings) on 16 vCPUs (AMD EPYC).", "r²SCAN relaxation (16 atoms, 243 k-points, spin-polarised, 5 steps): 75 s on 16 vCPUs (AMD EPYC).", "r²SCAN single point with band energies (16 atoms, 392 k-points, bands at 120 k-points, spin-polarised): 26 s on 16 vCPUs (AMD EPYC).", "Together these used 3.6 vCPU-hours."]}}